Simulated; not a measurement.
{"formula": "AgPdRhO4", "space_group": "Imma", "property": "Seebeck coefficient against doping and temperature", "of": {"carriers": "holes"}, "method": {"name": "Boltzmann equation at a constant relaxation time, on r²SCAN's bands with spin–orbit coupling", "program": "The DFT code and BoltzTraP2 26.3.1", "known_error": "In our tests on 18 doped crystals with gaps under 1 eV in r²SCAN, it missed 76 measured coefficients by 24 μV/K in the median, and nine in ten by under 100."}, "notes": ["BoltzTraP2 interpolated the bands from 163 k-points that symmetry leaves distinct, and misses further points near the edges by about 1 meV.", "The undoped values hang on the gap, and the coefficient above all on the assumption that electrons and holes have the same relaxation time.", "Each mass is that of one parabolic band with as many holes and the same conductivity or Seebeck coefficient. Those are of the holes alone, and count the undoped crystal's own among them.", "The values without an axis are for grains of all orientations side by side.", "While one sign of carrier conducts, the coefficient depends on how the relaxation time changes with energy, and not on its length. The second set of values has scattering in proportion to the density of states, which in doped crystals missed measurements by more, nearly always falling short, and sometimes had the wrong sign.", "Doping only moves the Fermi level in the static crystal's bands, which is crude at 10²¹ per cm³. Phonon drag and polarons are left out, and whether the crystal can be so doped or so heated isn't calculated.", "The remaining notes are on the crystal's structure and ground state.", "r²SCAN puts Cu's and Ag's filled d levels too high, so such a compound's gap is typically 0.8 to 1.5 eV too narrow, and can close."], "caution": "Some of these results are doubtful; see the notes after them.", "structure": {"cell": {"a": 6.246, "b": 6.291, "c": 8.769}, "sites": [["Ag", "4e", 0, 0.25, 0.6283], ["Pd", "4a", 0, 0, 0], ["Rh", "4c", 0.25, 0.25, 0.25], ["O", "8h", 0, 0.0427, 0.2299], ["O", "8i", 0.2096, 0.25, 0.0187]], "relaxed_in": "r²SCAN", "starting_structure": "a calculated one from the Alexandria database"}, "values": {"net_doping_per_cm3": [1e+18, 1e+19, 1e+20, 1e+21], "seebeck_coefficient_microvolt_per_K": {"300 K": [350, 469, 279, 114], "600 K": [-168, -99, 285, 188], "900 K": [-137, -129, -30, 208]}, "seebeck_coefficient_with_scattering_by_density_of_states_microvolt_per_K": {"300 K": [-357, 345, 216, 50], "600 K": [-230, -238, -74, 116], "900 K": [-160, -162, -166, 47]}, "seebeck_coefficient_by_axis_microvolt_per_K": {"a": {"300 K": [33, 510, 331, 156], "600 K": [-263, -221, 244, 224], "900 K": [-204, -199, -121, 223]}, "b": {"300 K": [407, 486, 296, 134], "600 K": [-147, -66, 317, 207], "900 K": [-113, -104, 6, 223]}, "c": {"300 K": [430, 450, 257, 82], "600 K": [-96, -22, 276, 148], "900 K": [-85, -77, 18, 179]}}, "conductivity_over_relaxation_time_1e18_per_ohm_m_s": {"300 K": [0.019, 0.13, 1.3, 10], "600 K": [0.69, 0.63, 1.0, 7.8], "900 K": [2.9, 2.9, 2.6, 6.6]}, "conductivity_over_relaxation_time_by_axis_1e18_per_ohm_m_s": {"a": {"300 K": [0.01, 0.047, 0.47, 5.3], "600 K": [0.69, 0.59, 0.61, 4.8], "900 K": [3.1, 3.0, 2.4, 4.7]}, "b": {"300 K": [0.017, 0.13, 1.2, 11], "600 K": [0.69, 0.63, 1.1, 9.5], "900 K": [3.2, 3.2, 2.9, 8.5]}, "c": {"300 K": [0.029, 0.22, 2.1, 14], "600 K": [0.7, 0.66, 1.3, 9.1], "900 K": [2.6, 2.5, 2.4, 6.7]}}, "undoped_seebeck_coefficient_microvolt_per_K": {"300 K": -220, "600 K": -175, "900 K": -138}, "undoped_seebeck_coefficient_with_scattering_by_density_of_states_microvolt_per_K": {"300 K": -444, "600 K": -229, "900 K": -160}, "undoped_seebeck_coefficient_by_axis_microvolt_per_K": {"a": {"300 K": -417, "600 K": -267, "900 K": -205}, "b": {"300 K": -170, "600 K": -156, "900 K": -114}, "c": {"300 K": -98, "600 K": -103, "900 K": -86}}, "undoped_conductivity_over_relaxation_time_1e18_per_ohm_m_s": {"300 K": 0.019, "600 K": 0.7, "900 K": 3.0}, "undoped_conductivity_over_relaxation_time_by_axis_1e18_per_ohm_m_s": {"a": {"300 K": 0.018, "600 K": 0.7, "900 K": 3.1}, "b": {"300 K": 0.015, "600 K": 0.7, "900 K": 3.2}, "c": {"300 K": 0.023, "600 K": 0.7, "900 K": 2.6}}, "undoped_carriers_of_each_sign_per_cm3": {"300 K": 3.5e+17, "600 K": 1.8e+19, "900 K": 1.1e+20}, "fermi_level_below_the_valence_band_top_eV": {"300 K": [-0.14, -0.08, -0.02, 0.07], "600 K": [-0.2, -0.18, -0.11, 0.03], "900 K": [-0.21, -0.21, -0.18, -0.03]}, "conductivity_mass_in_electron_masses": {"300 K": [2.2, 2.2, 2.2, 2.8], "600 K": [3.2, 3.2, 3.2, 3.6], "900 K": [4.1, 4.1, 4.1, 4.4]}, "seebeck_mass_in_electron_masses": {"300 K": [4.0, 4.0, 4.0, 4.2], "600 K": [4.3, 4.3, 4.3, 4.3], "900 K": [4.3, 4.3, 4.3, 4.3]}, "highest_power_factor_over_relaxation_time_1e10_W_per_m_K2_s": {"300 K": 14, "600 K": 28, "900 K": 29}, "doping_at_that_power_factor_per_cm3": {"300 K": 5e+20, "600 K": 1e+21, "900 K": 1e+21}, "seebeck_coefficient_at_that_power_factor_microvolt_per_K": {"300 K": 154, "600 K": 188, "900 K": 208}, "gap_of_these_bands_eV": 0.26}, "ground_state": {"method": "r²SCAN", "program": "dft", "energy_above_hull_meV_per_atom": 43, "magnetic_order": "none"}, "notes_on_the_results": {"notes": ["The undoped crystal's own electrons and holes change the coefficient by 10 μV/K or more up to 10¹⁸ per cm³ at 300 K, up to 10²⁰ at 600 K and up to 10²¹ at 900 K, and the second set's often at heavier doping and lower temperature too. Those values, of which some even have their sign reversed, hang on the gap, and on giving electrons and holes the same relaxation time. r²SCAN usually makes a gap too narrow. HSE06 gives these bands a gap of 1.21 eV.", "The bands have a gap of 0.26 eV, against a gap of 0.27 eV without spin–orbit coupling.", "Within 0.3 eV of their top, the valence bands have maxima at a point near k = (0.01, 0.71, 0) (2 valleys), at the zone-boundary point k = (0, 0, 1) (one valley, 0.10 eV lower) and at the zone-boundary point k = (0.5, 0.5, 0.5) (2 valleys, 0.19 eV lower). Here k is in the reciprocal axes of the conventional cell. Valleys with a barrier of under 15 meV between them count as one.", "The highest power factor is sought among the dopings of 10¹⁷ to 10²¹ per cm³ that give the coefficient the carriers' own sign, and leave the Fermi level within 0.5 eV of the gap. At 600 and 900 K it is still rising at one of those limits."]}, "run_times": {"this_property": ["r²SCAN+SOC single point with band energies, 3 runs (14 atoms, 5×5×5 k-mesh): from 17 s (bands at 31 k-points) to 36 s (bands at 122 k-points) on 16 vCPUs (Intel Xeon), summing to 79 s.", "BoltzTraP2, band interpolation and Boltzmann transport (14 atoms, 13 bands, 163 irreducible k-points): 7 s on 4 vCPUs (AMD EPYC).", "BoltzTraP2, band interpolation and search for valleys (14 atoms, 13 bands, 163 irreducible k-points): 3 s on 4 vCPUs (AMD EPYC).", "Together these used 22 vCPU-minutes."]}}